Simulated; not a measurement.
{"formula": "TaRh2Pt4", "space_group": "C2/m", "property": "Bader charges", "method": {"name": "r²SCAN, with Bader's analysis of the density", "program": "our DFT code", "known_error": "In our tests on over 100 crystals, our DFT code's and VASP's mean charges of an element differed by 0.01 e in the median, and by about 0.3 e at most, in perchlorates, where our DFT code's match a calculation with all the electrons."}, "notes": ["Sites are numbered by element in the order of the structure's list, and are given only where an element's atoms differ by 0.05 e or more.", "A Bader charge is not an oxidation state: in a salt it's usually smaller, and in an alloy it also counts how the atoms share the space.", "Our own script averages the atoms' charges, and gives any maximum of the density on a bond between two like atoms of a non-metal or metalloid to those atoms.", "Electrons between the atoms, as in an electride, count as an atom's unless the density has a maximum there.", "The values leave out spin–orbit coupling."], "structure": {"cell": {"a": 8.732, "b": 3.912, "c": 6.246, "beta": 98.78}, "sites": [["Ta", "2a", 0, 0, 0], ["Rh", "4i", 0.2879, 0, 0.8675], ["Pt", "4i", 0.147, 0, 0.4197], ["Pt", "4i", 0.4328, 0, 0.2829]], "relaxed_in": "r²SCAN", "starting_structure": "a calculated one from the Alexandria database"}, "values": {"mean_charges_e": {"Ta": 1.75, "Rh": -0.19, "Pt": -0.34}, "charges_of_unlike_sites_e": {"Pt1": -0.27, "Pt2": -0.41}, "mean_basin_volumes_Å3": {"Ta": 11.7, "Rh": 14.4, "Pt": 16.2}}, "ground_state": {"method": "r²SCAN", "program": "our DFT code", "energy_above_hull_meV_per_atom": 58, "magnetic_order": "none"}, "run_times": {"this_property": ["Our DFT code, r²SCAN single point with Bader charges (7 atoms, 864 k-points): 13 s on 16 vCPUs (AMD EPYC)."]}}